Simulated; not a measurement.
{"formula": "Sr2NiSi3", "space_group": "Fmmm", "property": "electric field gradients and quadrupole couplings", "method": {"name": "r²SCAN", "program": "our DFT code", "known_error": "In our tests on 74 crystals, 83 quadrupole couplings of various elements lay typically 10% from the measured ones, and within 25% four times in five, though small ones can be far off."}, "notes": ["The gradients are for atoms at rest. Vzz is the tensor's principal value of largest size. A coupling is the size of eQVzz/h, for the isotope's tabulated quadrupole moment Q (Stone, IAEA, INDC(NDS)-0833, 2021). A site's number counts its element's sites in the structure's order.", "The gradient at Ni is less sure than the known error says. In our repeats of gradients over 0.3 × 10²¹ V/m² that passed our other checks, our DFT code's and VASP's sizes differed by over a quarter at 17 of 48 sites of Ni and 12 of 44 of Ir, against 4% of all others."], "caution": "Some of these results are doubtful; see the notes after them.", "structure": {"cell": {"a": 8.104, "b": 9.363, "c": 14.048}, "sites": [["Sr", "8f", 0.25, 0.25, 0.25], ["Sr", "8h", 0, 0.2485, 0], ["Ni", "8i", 0, 0, 0.3331], ["Si", "8i", 0, 0, 0.1721], ["Si", "16n", 0.2411, 0, 0.4139]], "relaxed_in": "r²SCAN", "starting_structure": "a calculated one from the Alexandria database"}, "values": {"sites": {"Sr1": {"Vzz_1e21_V_per_m2": -3.37, "asymmetry": 0.4, "isotope": "87Sr", "quadrupole_coupling_size_MHz": 24.8, "highest_NQR_line_MHz": 4.08}, "Sr2": {"Vzz_1e21_V_per_m2": -2.55, "asymmetry": 0.52, "isotope": "87Sr", "quadrupole_coupling_size_MHz": 18.8, "highest_NQR_line_MHz": 3.07}, "Ni": {"Vzz_1e21_V_per_m2": 4.06, "asymmetry": 0.19, "Vzz_axis": "along b", "isotope": "61Ni", "quadrupole_coupling_size_MHz": 15.9, "highest_NQR_line_MHz": 8.01}, "Si1": {"Vzz_1e21_V_per_m2": -2.4, "asymmetry": 0.52}, "Si2": {"Vzz_1e21_V_per_m2": -2.34, "asymmetry": 0.54}}}, "ground_state": {"method": "r²SCAN", "program": "our DFT code", "energy_above_hull_meV_per_atom": 5, "magnetic_order": "none"}, "notes_on_the_results": {"notes": ["By Löwdin's projections, Ni's d orbitals hold 8.91 electrons, and dxy + dx²−y² − (dxz + dyz)/2 − dz² is −0.13, with z along the axis of Vzz. These counts move charge from anions to cations, so they compare only between sites with like neighbours, and to about 0.03 electron. A positive imbalance makes Vzz more positive, but uneven p orbitals, which aren't counted, often outweigh it.", "At Sr1, Sr2, Si1 and Si2, a coarser mesh of k-points may change the gradient by up to a quarter, or by 0.04 × 10²¹ V/m² where it is small."]}, "run_times": {"this_property": ["Our DFT code, r²SCAN single point with electric field gradients, 2 runs (12 atoms): 12 s (360 k-points) and 15 s (720 k-points) on 16 vCPUs (AMD EPYC).", "Our DFT code, r²SCAN single point (12 atoms, 360 k-points): 11 s on 16 vCPUs (AMD EPYC).", "Together these used 10 vCPU-minutes."]}}